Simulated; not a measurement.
{"formula": "Tl2MoO4", "space_group": "P-3m1", "property": "Bader charges", "method": {"name": "r²SCAN, with Bader's analysis of the density", "program": "our DFT code", "known_error": "In our tests on over 100 crystals, our DFT code's and VASP's mean charges of an element differed by 0.01 e in the median, and by about 0.3 e at most, in perchlorates, where our DFT code's match a calculation with all the electrons."}, "notes": ["Sites are numbered by element in the order of the structure's list, and are given only where an element's atoms differ by 0.05 e or more.", "A Bader charge is not an oxidation state: in a salt it's usually smaller, and in an alloy it also counts how the atoms share the space.", "Our own script averages the atoms' charges, and gives any maximum of the density on a bond between two like atoms of a non-metal or metalloid to those atoms.", "The values leave out spin–orbit coupling.", "The remaining notes are on the crystal's structure and ground state.", "A real form can lie above another if it is made at high pressure or temperature. DFT can also misrank two forms, as r²SCAN puts rutile above anatase, and hcp Co above bcc.", "In a wide-gap oxide of Ti, V, Nb, Ta, Mo or W, the gap in r²SCAN is typically 0 to 15% below the measured edge of absorption, by our tests.", "With spin–orbit coupling a gap in r²SCAN is usually too narrow, so it needn't be nearer the real one than the gap without."], "structure": {"cell": {"a": 6.191, "c": 8.336}, "sites": [["Tl", "1a", 0, 0, 0], ["Tl", "1b", 0, 0, 0.5], ["Tl", "2d", "1/3", "2/3", 0.1821], ["Mo", "2d", "1/3", "2/3", 0.6832], ["O", "2d", "1/3", "2/3", 0.4702], ["O", "6i", 0.1786, 0.8214, 0.7566]], "relaxed_in": "r²SCAN", "starting_structure": "a calculated one from the Materials Project"}, "values": {"mean_charges_e": {"Tl": 0.82, "Mo": 2.66, "O": -1.07}, "charges_of_unlike_sites_e": {"Tl1": 0.83, "Tl2": 0.86, "Tl3": 0.8}, "mean_basin_volumes_Å3": {"Tl": 29.6, "Mo": 11.1, "O": 17.0}}, "ground_state": {"method": "r²SCAN", "program": "our DFT code", "energy_above_hull_meV_per_atom": 9, "magnetic_order": "none"}, "notes_on_the_results": {"notes": ["The remaining notes are on the crystal's structure and ground state.", "The crystal lies 9 meV per atom above another structure of this formula, a measured one (COD 2103606) in space group C2."]}, "run_times": {"this_property": ["Our DFT code, r²SCAN single point with Bader charges (14 atoms, 144 k-points): 13 s on 4 vCPUs (AMD EPYC)."]}}